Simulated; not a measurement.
{"formula": "TiV2W", "space_group": "Fm-3m", "property": "magnetic moments under pressure", "method": {"name": "r²SCAN, from cells of slightly less and more volume with the shape and atoms relaxed, at 0 K", "program": "dft", "known_error": "In our tests of r²SCAN on three strongly magnetic metals, the net moment's fall with pressure was within 12% of the measured one in two of them, but three times too small in YFe₂, and in 29 crystals whose d ln m/d ln V was 1 or more, another meta-GGA found no magnetic order in half, and typically differed by a factor of two in the rest."}, "notes": ["r²SCAN can give V, Cr or Mn moments that are too large, or that the real metal lacks, and may then make it far too soft. In one test, on ten metals in which a third or more of the atoms were of those elements and had at least 1 μB, three bulk moduli were 24 to 43% below the measured ones, and the rest within 18%.", "The values leave out spin–orbit coupling.", "The remaining notes are on the crystal's structure and ground state.", "r²SCAN can give a metal moments that are too large, or that the real one lacks, and can choose the wrong order."], "values": {"log_moment_slope_with_log_volume": 3.31, "hydrostatic_bulk_modulus_GPa": 165}, "structure": {"cell": {"a": 6.214}, "sites": [["Ti", "4a", 0, 0, 0], ["V", "8c", 0.25, 0.25, 0.25], ["W", "4b", 0.5, 0.5, 0.5]], "relaxed_in": "r²SCAN", "starting_structure": "a calculated one from the Alexandria database"}, "ground_state": {"method": "r²SCAN", "program": "dft", "energy_above_hull_meV_per_atom": 24, "magnetic_order": "ferromagnetic"}, "notes_on_the_results": {"notes": ["With 2% less and more volume (steps of 0.02 in ln V), and the shape and atoms relaxed, in the same magnetic order, the pressure changes by +3.41 and −3.19 GPa, which is a bulk modulus of 165 GPa.", "The integral of the spin density's size, which is 0.96 μB per atom, changes by −6.66% when squeezed and by +6.57% when stretched, so d ln m/d ln V is 3.31. The net moment changes by −0.120 and +0.105 μB per formula unit."]}, "run_times": {"this_property": ["r²SCAN relaxation in a fixed cell, 3 runs (4 atoms, 15×15×15 k-mesh, spin-polarised, 1 step): 6 to 7 s each on 16 vCPUs, summing to 20 s."]}}